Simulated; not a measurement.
{"formula": "Ga4Sb3As", "space_group": "I-42m", "property": "effective masses", "method": {"name": "r²SCAN+rVV10 without spin–orbit coupling or phonons, as the bare bands' conductivity masses, averaged over each edge's carriers at 300 K", "program": "The DFT code and BoltzTraP2 26.3.1", "known_error": "In our tests against HSE06 with spin–orbit coupling, r²SCAN's mean masses were 8% off for the electrons of 12 semiconductors and 13% off for the holes of nine, which were mostly too light."}, "notes": ["A carrier's mass is the harmonic mean over directions.", "The distance to the next band is the least at one k-point, among the states within 0.1 eV of the edge.", "Spin–orbit coupling on its heavy atoms can change the masses markedly.", "Spin–orbit coupling splits a degenerate valence top, and can make the holes' density-of-states mass lighter.", "The remaining notes are on the crystal's structure and ground state.", "Without spin–orbit coupling, a narrow gap in r²SCAN+rVV10 of a compound of Sb, Te, Hg or Tl can be too wide as well as too narrow.", "With spin–orbit coupling a gap in r²SCAN+rVV10 is usually too narrow, so it needn't be nearer the real one than the gap without."], "structure": {"cell": {"a": 5.992, "c": 11.967}, "sites": [["Ga", "8i", 0.2371, 0.2371, 0.3794], ["Sb", "2a", 0, 0, 0], ["Sb", "4d", 0, 0.5, 0.25], ["As", "2b", 0, 0, 0.5]], "relaxed_in": "r²SCAN+rVV10", "starting_structure": "a calculated one from the Open Quantum Materials Database"}, "values": {"electron_mass_mₑ": 0.072, "electron_masses_by_direction_mₑ": {"in the ab plane": 0.072, "along c": 0.073}, "electron_density_of_states_mass_mₑ": 0.067, "effective_density_of_conduction_states_at_300_K_per_cm3": 4.3e+17, "conduction_bottom_at": "Γ", "distance_to_the_next_conduction_band_eV": 0.47, "hole_mass_mₑ": 0.31, "hole_masses_by_direction_mₑ": {"in the ab plane": 0.31, "along c": 0.31}, "hole_density_of_states_mass_mₑ": 0.99, "effective_density_of_valence_states_at_300_K_per_cm3": 2.5e+19, "valence_top_at": "Γ", "distance_to_the_next_valence_band_eV": 0.0}, "ground_state": {"method": "r²SCAN+rVV10", "program": "dft", "energy_above_hull_meV_per_atom": 15, "magnetic_order": "none"}, "notes_on_the_results": {"notes": ["Three bands meet at the valence top."]}, "run_times": {"this_property": ["r²SCAN+rVV10 single point with band energies, 2 runs (8 atoms, 147 k-points): 14 s (bands at 1 k-point) and 18 s (bands at 30 k-points) on 4 vCPUs (AMD EPYC).", "r²SCAN+rVV10 single point with band energies, 5 runs (8 atoms, 147 k-points): from 17 s (bands at 139 k-points) to 34 s (bands at 320 k-points) on 16 vCPUs (AMD EPYC), summing to 2.1 min.", "BoltzTraP2, band interpolation and Boltzmann transport (8 atoms, 4 bands, 634 irreducible k-points): 15 s on 4 vCPUs (Intel Xeon).", "Together these used 36 vCPU-minutes."]}}